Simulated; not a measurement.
{"formula": "Ni12RhGe3", "space_group": "P4/mmm", "property": "plasma frequency and Fermi velocity", "method": {"name": "r²SCAN", "program": "The DFT code and BoltzTraP2 26.3.1", "known_error": "In our tests on 28 metals, its plasma frequencies missed the measured ones by 13% in the median and were mostly too high, most of all in the magnets Fe and FeSn, at 1.7 and 2.6 times the measured."}, "notes": ["BoltzTraP2 interpolated the bands from 4914 irreducible k-points. The sums over the Fermi surface are at 300 K, without spin–orbit coupling. The plasma frequency is Drude's, unscreened. All electrons are taken to have one mean free path λ, which isn't calculated. Correlations that make electrons heavier are left out.", "These are the figures of the magnetic order that is given, and can change much with that order.", "The remaining notes are on the crystal's structure and ground state.", "r²SCAN can give a metal moments that are too large, or that the real one lacks, and can choose the wrong order."], "caution": "The crystal's structure or ground state is in some doubt; see the notes after the results.", "values": {"plasma_frequency_eV": 2.66, "rms_fermi_velocity_1e5_m_per_s": 1.99, "resistivity_times_mean_free_path_1e-16_ohm_m2": 17.1, "lowest_plasma_frequency_eV": 2.14, "highest_plasma_frequency_eV": 2.88, "resistivity_times_mean_free_path_along_best_axis_1e-16_ohm_m2": 14.9, "resistivity_times_mean_free_path_along_worst_axis_1e-16_ohm_m2": 24.3, "spin_polarisation_of_current_percent": 27}, "structure": {"cell": {"a": 3.553, "c": 14.166}, "sites": [["Ni", "1a", 0, 0, 0], ["Ni", "1b", 0, 0, 0.5], ["Ni", "2g", 0, 0, 0.2522], ["Ni", "4i", 0, 0.5, 0.1272], ["Ni", "4i", 0, 0.5, 0.3759], ["Rh", "1c", 0.5, 0.5, 0], ["Ge", "1d", 0.5, 0.5, 0.5], ["Ge", "2h", 0.5, 0.5, 0.2524]], "relaxed_in": "r²SCAN", "starting_structure": "a calculated one from the Alexandria database"}, "ground_state": {"method": "r²SCAN", "program": "dft", "energy_above_hull_meV_per_atom": 48, "magnetic_order": "ferromagnetic", "kind_of_order_is_decided_in_this_method": false}, "notes_on_the_results": {"notes": ["The plasma frequency is 2.88 eV in the ab plane and 2.14 along c, with a root mean square of 2.66.", "The resistivity times λ is 14.9 × 10⁻¹⁶ Ω m² in the ab plane and 24.3 along c, with a harmonic mean of 17.1.", "The mean plasma frequency is 2.12 eV for the majority spin and 1.61 eV for the minority spin, which add in squares. In these sums the two spins have 0.16 and 0.61 states per eV and atom, with root-mean-square velocities of 3.49 and 1.35 × 10⁵ m/s. With one relaxation time, the current's spin polarisation is 27%, in favour of the majority spin.", "The remaining notes are on the crystal's structure and ground state.", "The magnetic order is undecided, since the lowest states are too close to rank with confidence.", "The ground state leaves out spin–orbit coupling, which is strong on Rh, and can change or remove the moments, and with them the order and any gap."]}, "run_times": {"this_property": ["r²SCAN single point with band energies, 40 runs (16 atoms, 1,352 k-points, spin-polarised): from 58 s (bands at 258 k-points) to 3.2 min (bands at 289 k-points) on 16 vCPUs, summing to 80 min.", "BoltzTraP2, band interpolation and Boltzmann transport, 5 runs (16 atoms, 29 bands): from 7 s (56 irreducible k-points) to 54 s (1,805 irreducible k-points) on 4 vCPUs (AMD EPYC), summing to 96 s.", "BoltzTraP2, band interpolation and Boltzmann transport (16 atoms, 29 bands, 4,914 irreducible k-points): 2.3 min on 32 vCPUs (AMD EPYC).", "Together these used 23 vCPU-hours."]}}